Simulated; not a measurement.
{"formula": "MoNi2Pt5", "space_group": "Pbam", "property": "magnetic ground state among collinear orders", "method": {"name": "r²SCAN", "program": "dft", "known_error": "On metals of V to Ni other than oxides and halides in our tests, it told rightly whether a magnet has a net moment or is an antiferromagnet in 82 of 96, made strong magnets' net moments 14% too large on average, and gave moments to 13 of 22 that have no magnetic order. Its competing phases and elements may have used any of our builds. Put on one zero, their energies agreed within 0.13 meV per atom in nine of ten, but about one magnetic run in fifty ended in another state."}, "notes": ["The moments are spins alone, and a site's is that within a sphere whose radius is about 0.4 of its atom's shortest bond.", "The values with spin–orbit coupling rest on a further run, with no atom moved and the spins started along c. All the others leave it out.", "Plain r²SCAN's moments in the antiferromagnetic metals that we tested were about right where the measured ones are large, but 1 to 2 μB too high where those are about 2 μB or less. Plain r²SCAN also gives moments, small or large, to many metals that have no magnetic order."], "caution": "Some of these results are doubtful; see the notes after them.", "values": {"magnetic_order": "antiferromagnetic", "kind_of_order_is_decided_in_this_method": true, "net_moment_μB_per_formula_unit": 0.0, "site_moments_μB": {"Ni": [0.49, -0.49]}, "with_spin_orbit": {"sizes_of_spin_moments_μB": {"Ni": 0.45}}, "without_it_on_the_same_k_points": {"sizes_of_spin_moments_μB": {"Ni": 0.48}}, "list_of_orders": [{"order": "the ground state's order (spins opposed in all of the Ni–Ni pairs at 3.75 Å, all at 3.83 Å and all at 3.91 Å)", "energy_meV_per_magnetic_atom": -4.2}, {"order": "no moments", "energy_meV_per_magnetic_atom": 0}]}, "structure": {"cell": {"a": 5.432, "b": 10.91, "c": 3.834}, "sites": [["Mo", "2a", 0, 0, 0], ["Ni", "4h", 0.2483, 0.1215, 0.5], ["Pt", "2c", 0, 0.5, 0], ["Pt", "4g", 0.0089, 0.2426, 0], ["Pt", "4h", 0.2455, 0.8806, 0.5]], "relaxed_in": "r²SCAN", "starting_structure": "a calculated one from the Alexandria database"}, "ground_state": {"method": "r²SCAN", "program": "dft", "energy_above_hull_meV_per_atom": 60}, "notes_on_the_results": {"notes": ["By their coarse meshes of k-points, the list's energies can be several meV off.", "Spins are opposed in all of the Ni–Ni pairs at 3.78 Å and in all at 3.81 Å. Only some starts reach its moments, and DFT often gives such a metal moments that the real one lacks, so this one's may not be real.", "This is the lowest state found from 16 collinear starts. The list's distances and energies, per Ni, are from rougher runs with fewer k-points, on the structure relaxed from parallel spins. With the two compared states relaxed and with the full k-points, this state lies 5.7 meV per Ni below the state without moments."]}}